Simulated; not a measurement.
{"material": "amorphous C₉₅B₅ at 3.021 g/cm³", "nominal_atomic_percent": {"B": 5.0, "C": 95.0}, "how_its_cells_were_made": "Learned potentials (NEPs) cooled 6 melts of about 98 atoms (starting temperature 5200 to 5800 K) at 50 to 810 K/ps, at the stated density. Of several coolings of each, the amorphous one of lowest energy was annealed by the learned potential PET-MAD. The amorphous ones were 4 from NEP89. VASP, in r²SCAN+rVV10 without spin, then relaxed each glass's atoms at 0 K. Springs hindered gas molecules from forming while it was hot. The density is an input. So fast a quench leaves far more dangling bonds than a real film has, and the composition may really crystallise or unmix.", "cell": "Number 4 of 4. One cell's values scatter about the glass's.", "atoms_in_the_cell": {"B": 4, "C": 94}, "structure": {"method": "A learned potential's quench, last relaxed in r²SCAN+rVV10 by our DFT code.", "cubic_cell_side_angstrom": 8.637, "positions_angstrom": {"B": [[7.06, 3.36, 4.49], [7.64, 4.41, 1.37], [1.05, 5.78, 4.82], [1.93, 5.01, 2.65]], "C": [[8.48, 1.2, 5.51], [6.44, 6.16, 2.79], [1.17, 0.39, 2.91], [7.99, 7.92, 2.06], [5.73, 8.58, 1.88], [4.88, 0.11, 6.62], [4.28, 4.47, 0.42], [3.41, 4.85, 4.95], [1.21, 2.97, 7.94], [6.46, 2.2, 6.63], [5.47, 6.38, 5.41], [2.19, 3.95, 7.95], [4.81, 8.11, 8.01], [2.16, 3.51, 2.38], [1.23, 6.62, 7.49], [3.58, 2.09, 0.31], [3.51, 2.96, 2.56], [3.06, 7.99, 1.05], [8.16, 8.52, 7.89], [3.52, 3.4, 8.28], [0.94, 2.9, 2.29], [5.79, 0.12, 0.43], [4.99, 5.54, 2.99], [7.52, 5.78, 3.91], [3.63, 1.3, 6.63], [2.4, 5.56, 4.02], [2.43, 5.5, 7.61], [7.17, 5.08, 6.49], [2.14, 8.01, 5.99], [8.33, 6.63, 1.24], [2.51, 0.15, 3.32], [8.51, 6.79, 8.3], [7.56, 2.49, 5.63], [1.58, 1.55, 8.03], [4.63, 4.13, 1.96], [6.47, 3.38, 0.4], [5.79, 0.93, 4.63], [4.6, 0.11, 4.28], [3.67, 5.85, 0.16], [3.37, 0.33, 2.1], [7.65, 0.1, 6.46], [6.22, 5.85, 0.07], [6.84, 0.26, 3.78], [5.66, 4.47, 8.43], [3.39, 5.74, 6.24], [0.62, 5.73, 2.23], [8.59, 4.08, 2.5], [6.07, 2.34, 2.72], [0.25, 6.4, 3.55], [6.73, 1.09, 2.51], [4.88, 5.07, 4.45], [0.84, 6.96, 5.92], [3.35, 6.72, 1.37], [6.98, 5.84, 1.42], [5.7, 4.56, 6.94], [0.56, 1.43, 2.2], [3.94, 2.82, 6.48], [7.03, 6.24, 5.36], [3.59, 1.78, 1.63], [3.05, 1.17, 8.01], [2.97, 6.95, 3.89], [5.31, 2.36, 4.03], [3.1, 3.35, 5.17], [1.97, 7.93, 7.5], [8.12, 8.58, 4.44], [8.01, 7.54, 5.61], [3.75, 2.42, 4.0], [4.87, 5.82, 6.69], [8.43, 3.3, 7.69], [6.65, 7.69, 2.72], [7.88, 0.79, 1.61], [4.96, 6.57, 8.05], [6.15, 0.79, 6.18], [3.25, 7.14, 5.45], [5.62, 3.69, 4.81], [3.18, 8.38, 8.33], [5.37, 3.28, 6.26], [4.03, 6.78, 2.77], [7.27, 0.8, 0.16], [4.57, 8.28, 2.75], [1.58, 3.06, 5.19], [8.02, 4.4, 8.57], [0.94, 0.35, 7.91], [8.16, 3.82, 6.23], [7.53, 5.66, 7.87], [3.28, 0.92, 4.31], [1.29, 1.74, 5.47], [7.15, 2.3, 8.08], [0.54, 4.22, 5.14], [5.87, 3.27, 1.75], [8.08, 4.29, 3.88], [4.61, 7.73, 5.42], [2.5, 0.84, 5.6], [0.24, 7.94, 3.26]]}}, "density": {"method": "It's an input.", "g_per_cm3": 3.02}, "pressure": {"method": "The static pressure at that density, in r²SCAN+rVV10 by our DFT code.", "known_error": "It was within 1.5 GPa of VASP's in 19 films. It depends on the quench, and isn't a prediction of a deposited film's stress.", "gpa": -5.3}, "thermal_conductivity": {"method": "Calculated by the harmonic theory of Allen and Feldman, in r²SCAN+rVV10 without spin, by our plane-wave PAW DFT code. That relaxed the cell's atoms again at its volume, to 0.003 eV/Å, and found its force constants by perturbation theory, at 500 eV and the k-point (¼, ¼, ¼). They were interpolated to 4×4×4 wavevectors. The long-ranged forces of the Born charges are left out in this cell, where the filled and empty levels at that k-point, which may be a defect's, lie within 0.5 eV, and the levels there are smeared by 0.05 eV. A mode's diffusivity sums its couplings to the others by the heat flux, and we gave that sum's delta function a Gaussian's standard deviation of 3 meV, which is four spacings of the lower half of the modes. The modes have Bose–Einstein statistics, and the structure is frozen at every temperature. Anharmonicity, the long free paths of sound waves, any electrons' heat and a film's interfaces are left out.", "known_error": "It failed its check, and can read far too low. For 17 films of silicon nitride, silicon and carbon at room temperature, it gave a median 0.7 of the measured value, and 0.4 to 1.0 for eight in ten. It told them apart no better than one constant does. Hydrogenated silicon came out at a third of the measured value, and a bulk diamond-like carbon at under a tenth. Three carbon films read 0.8 to 1.5 at room temperature, and 0.4 to 0.9 at 100 K.", "cautions": ["Some of these results are doubtful; see the notes after them."], "at_300_k_w_per_m_k": 2.19, "along_x_y_and_z_at_300_k_w_per_m_k": [2.12, 2.39, 2.07], "by_temperature_w_per_m_k": {"100 K": 0.441, "150 K": 0.882, "200 K": 1.36, "250 K": 1.8, "300 K": 2.19, "400 K": 2.78, "500 K": 3.17, "600 K": 3.44}, "notes_on_the_results": {"cautions": ["In this cell, halving or doubling the Gaussian changes the value at 300 K by 14%.", "In this cell, halving or doubling the Gaussian changes the value at 100 K by 44%."]}}, "notes_on_the_results": {"remarks": ["2 of the 6 melts ended with crystallites or stacked layers, and are left out."]}, "run_times": ["r²SCAN+rVV10 relaxation, perturbation theory and Allen–Feldman sums in our DFT code (98 atoms): 304 s on 16 vCPUs (AMD EPYC)."]}